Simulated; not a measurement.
{"fragment": "HfHCp", "formula": "HfC5H6", "abbreviations": {"Cp": "cyclopentadienyl, C5H5"}, "face": "HfN(100)", "about": "Part of a network of reactions for the thermal atomic layer deposition of HfN on itself. The slab was cut from the crystal at rev-vdW-DF2's lattice (a = 4.529 Å), and is 6.9 Å thick, with its lowest 50% of atoms held and Hf and N outermost. In rev-vdW-DF2 it had the lowest surface energy of 6 endings with the film's own formula, of 6 low-index faces that aren't polar, each in its smallest cell. In rev-vdW-DF2's tests of this slab with Cl, CO and an adatom, a finer k-mesh than the energies' moved an energy of adsorption by up to 0.02 eV (1.1%), a wider cell (where the site was the same) by 0.01 eV (0.6%), and more held layers by 0.07 eV (3.0%), where the percentages are of those energies' mean size. Its low work function can bring the program's warning of density in the vacuum, but 7.5 Å more vacuum moved the energies of NH₃, NH₂ and Br by at most 0.001 eV (0.1% of their binding). Vibrations are taken on a rigid slab, so by the reduced mass the stretch of a bond to one of its N, other than H's, can be a quarter or more too low.", "method": "Plane-wave PAW DFT. rev-vdW-DF2 made the structures and vibrations, from starts that learned potentials proposed, and r²SCAN+rVV10, optB88-vdW and RPBE are single points on those structures. optB88-vdW is close kin to rev-vdW-DF2, so their agreement shows little, and RPBE has no dispersion, so it binds large fragments too weakly. A star marks what is adsorbed. Each fragment is alone in its cell on a clean face, where a film that grows is crowded and rough. Energies are electronic, with no zero-point energy unless they say so. The slab is Hf40N40, with its lowest 40 atoms held, in a cell of 1.03 nm² by 25 Å, with a dipole correction. Its k-mesh is 2×2 shifted for structures and 3×3 for energies, which are extrapolated from a Gaussian smearing of 0.2 eV. Each energy had a search for lower electronic states. rev-vdW-DF2's also tested for a magnet, and the other methods have spin only where it found one. Free molecules and solids were relaxed in rev-vdW-DF2 too, in cells and meshes of their own, and each method has one cutoff for them and the slab. Atoms count as bonded within 1.22 times the sum of their covalent radii plus 0.1 Å, and hollows of different stacking aren't told apart. Wavenumbers are with the slab held still, so by the reduced mass the stretch of a bond to one of its atoms is too low, by up to about half where that atom is much the lighter.", "search": "The learned potential PET-MAD relaxed 112 starts, which were made by docking it at random sites. It then tried 96 changes to the lowest. Another learned potential relaxed 144 more starts. DFT relaxed 4 of the proposed structures.", "known_errors": ["Against 9 binding energies of H, O and small molecules on Ru, Rh and Ir, derived from measurements, the mean absolute error was 0.33 eV (29% of the mean size) in rev-vdW-DF2, 0.49 (43%) in r²SCAN+rVV10, 0.33 (29%) in optB88-vdW and 0.29 (25%) in RPBE. In rev-vdW-DF2, all of them were too strong. RPBE's error is mostly that of NH₃ and two alkanes, which it binds too weakly or not at all. In rev-vdW-DF2, 7 differences between them of over 0.2 eV (0.61 on average) were 25% off, and 100% had the right sign. So rev-vdW-DF2 missed our pass mark (0.2 eV and 25%, with differences under 50% off and 85% right in sign). Trends between faces are barely tested. No measured case had a halogen, a precursor or a large ligand, or was on Mo or a compound.", "In all 26 whole reactions that were checked against tabulated enthalpies (of metal halides, carbonyls and RuO₄), all four methods put the way from the gaseous precursor to the film too far uphill, by a mean 1.6 to 1.9 eV a molecule (47% to 57% of the mean size). Their spread doesn't show this error, and how it's shared among the steps is unknown.", "A random 75 early fragments were searched again, about three times as hard and from another seed. In rev-vdW-DF2 that found a state over 0.1 eV lower (3% of a mean formation energy) in 6 of them, by at most 0.8 eV. The larger ones among them had had about 50 to 65 starts on PET-MAD, where later ones have 112."], "first_starts_that_became_something_else_on_PET-MAD": {"HfH2(cyclo[CCHCHCHCH])*": 2, "Hf(CpH)*": 1}, "formation_energy_eV": {"reaction": "Hf(solid) + 5 CH4(g) → HfH(Cp)* + 7 H2(g)", "rev-vdW-DF2": 3.99, "r²SCAN+rVV10": 4.32, "optB88-vdW": 3.81, "RPBE": 5.54, "range": "1.73 eV, 39% of their mean size (0.51 eV without RPBE)", "signs": "agree"}, "in_rev-vdW-DF2": {"bonded": "Hf to 4 Hf and 1 N; C to 1 Hf; H to 1 Hf", "bonds_to_the_slab_Å": {"Hf1–N(s)": [2.11], "Hf1–Hf(s)": [3.09, 3.11, 3.13, 3.13], "C6–Hf(s)": [2.73], "H12–Hf(s)": [2.04]}, "own_bonds_Å": {"Hf1–C2": 2.55, "Hf1–C4": 2.47, "C2–C4": 1.42, "Hf1–C6": 2.41, "C4–C6": 1.44, "Hf1–C8": 2.47, "C6–C8": 1.44, "Hf1–C10": 2.55, "C2–C10": 1.42, "C8–C10": 1.42, "Hf1–H12": 1.99}, "bader_charge_e": -0.2, "bader_charges_e": {"Hf1": 1.19, "C2": -0.14, "C4": -0.16, "C6": -0.32, "C8": -0.16, "C10": -0.14}, "work_function_eV": {"clean": 2.87, "with_it": 3.13}, "d_band_centre_of_the_bonded_atoms_when_clean_eV": 1.44, "largest_move_of_a_slab_atom_Å": 0.12, "wavenumbers_cm-1": "47 74 82 90 101 143 250 254 302 530 584 585 722 736 769 795 819 858 860 956 979 1032 1047 1072 1089 1223 1311 1322 1349 1399 1405 2936 3121 3133 3148 3151", "poses_and_their_eV_above_it_on_the_structures_mesh": [["Hf to 4 Hf and 1 N; C to 1 Hf; H to 1 Hf", 0.0], ["Hf to 4 Hf and 1 N; H to 1 Hf", 0.09]], "structure_Å": "Hf1 0.00 0.00 2.04; C2 1.01 0.46 4.34; H3 1.30 -0.37 4.98; C4 1.82 1.05 3.34; H5 2.86 0.81 3.14; C6 1.05 2.07 2.69; H7 1.48 2.92 2.13; C8 -0.25 2.10 3.32; H9 -1.05 2.80 3.10; C10 -0.26 1.10 4.33; H11 -1.11 0.85 4.96; H12 -0.89 -1.78 1.97; Hf(s) 2.09 -1.05 -0.05; Hf(s) -1.03 -2.07 -0.04; Hf(s) 1.03 2.04 -0.04; Hf(s) -2.08 1.05 -0.05; N(s) -0.01 -0.04 -0.07"}, "run_times": ["a search for a fragment's poses with the learned potential PET-MAD (92 atoms): 526 s on 16 vCPUs (Intel Xeon).", "relaxations with a learned potential, and not DFT (92 atoms): 10 s on one shared H100.", "rev-vdW-DF2 relaxation of a slab, 5 runs (80 to 92 atoms): 41 to 1,028 s each on 16 vCPUs (AMD EPYC, Intel Xeon).", "rev-vdW-DF2 single point on a slab, with a search for lower electronic states, 4 runs (80 to 92 atoms): 50 to 952 s each on 16 vCPUs (AMD EPYC, Intel Xeon).", "r²SCAN+rVV10 single point on a slab, with a search for lower electronic states, 2 runs (80 to 92 atoms): 185 to 236 s each on 16 vCPUs (AMD EPYC).", "optB88-vdW single point on a slab, with a search for lower electronic states, 2 runs (80 to 92 atoms): 68 to 162 s each on 16 vCPUs (AMD EPYC, Intel Xeon).", "RPBE single point on a slab, with a search for lower electronic states, 2 runs (80 to 92 atoms): 60 to 76 s each on 16 vCPUs (AMD EPYC).", "rev-vdW-DF2 force constants of an adsorbate by finite differences in the DFT code, 2 runs (92 atoms): 793 to 1,616 s each on 16 vCPUs (AMD EPYC, Intel Xeon)."]}